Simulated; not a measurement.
{"formula": "Zr6NiC4", "space_group": "Cmcm", "property": "optical response and colour of a metal", "method": {"name": "r²SCAN", "program": "dft", "known_error": "In our tests on 21 metals, its reflectance near 633 nm missed the measured one by 4 percentage points in the median, but by 19 to 28 in copper, TiN and AuAl₂, and in an earlier test by 38 in VN."}, "notes": ["The spectrum is that of independent particles, without local fields or spin–orbit coupling. The free electrons' damping isn't calculated, but taken as 0.1 eV. The transitions between bands are smeared by 0.1 eV, and their lifetimes, which would smooth peaks and dips, are left out.", "A reflectance is a flat surface's at normal incidence, and the colour is that of its mirror reflection in daylight. They and ε are means over polarisations. The film is free-standing and has that mean ε, and the sunlight is AM1.5G. The sphere is far smaller than the wavelength, and a value for a range is a mean over photon energy.", "The lowest plasmon is taken as the first energy at which ε₁ rises through zero with an ε₂ under 2, or under 5 if that zero is sharp. The strongest peak of energy loss can lie far higher. Over 8 eV ε₁ often grazes zero, so the plasmon can be many eV wide, and another zero could have counted. Its energy hasn't been tested against measurement."], "structure": {"cell": {"a": 3.348, "b": 11.097, "c": 17.533}, "sites": [["Zr", "4a", 0, 0, 0], ["Zr", "4c", 0, 0.1663, 0.25], ["Zr", "8f", 0, 0.2759, 0.5786], ["Zr", "8f", 0, 0.4579, 0.1542], ["Ni", "4c", 0, 0.8369, 0.25], ["C", "8f", 0, 0.0894, 0.1234], ["C", "8f", 0, 0.3612, 0.0405]], "relaxed_in": "r²SCAN", "starting_structure": "a guess, made by putting other elements into a known structure and scaling its cell"}, "values": {"unscreened_plasma_energy_of_free_electrons_eV": 2.75, "least_unscreened_plasma_energy_over_polarisations_eV": 1.69, "polarisation_of_plasmon_and_onset": "along a", "lowest_plasmon_eV": 18.9, "interband_onset_eV": null, "reflectance_percent": {"450 nm": 43, "550 nm": 43, "633 nm": 43, "650 nm": 43}, "permittivity_at_633_nm": {"ε1": 3.7, "ε2": 13}, "interband_ε2": {"0.5 eV": 56, "0.75 eV": 46, "1 eV": 34, "1.25 eV": 24, "1.5 eV": 20, "2 eV": 13, "3 eV": 13, "5 eV": 9.1}, "colour_CIELAB": {"L*": 71, "a*": 0, "b*": 0, "C*": 1}, "sunlight_absorbed_by_an_opaque_piece_percent": 49, "daylight_through_a_10_nm_film_percent": 32, "width_of_hyperbolic_range_eV": 0.0, "absorption_of_a_small_sphere_in_water_um2_per_um3": {"400 to 700 nm": 15, "700 to 1350 nm": 6.7}, "mean_interband_ε2_from_800_to_2500_nm": 34}, "ground_state": {"method": "r²SCAN", "program": "dft", "energy_above_hull_meV_per_atom": 11, "magnetic_order": "none"}, "notes_on_the_results": {"notes": ["The free electrons' plasma energy is 2.75 eV (3.6 along a, 2.6 along b and 1.7 along c). The plasmon is given for light polarised along a, where the crystal conducts best. That polarisation's ε₁ first rises through zero at 1.79 eV, but with an ε₂ of 13 that is too damped to count as a plasmon. The lowest zero that is sharp, or has little loss, is the plasmon at 18.90 eV.", "For light polarised along a, the ε₂ of the transitions between bands is already over 1 at 0.3 eV, the lowest energy that is looked at, so no onset is given. A clear window, in which it stays under 1 just above the plasmon, is looked for only where the plasmon lies under 5 eV.", "The absorption of a small sphere of it in water has no strong, clear peak between 0.5 and 5 eV, but rises to 47 μm² per μm³ by 5 eV. The sphere's plasmon needs ε₁ near −3.5 and a small ε₂.", "From 0.3 eV, the lowest energy that is looked at, to 1.58 eV, ε₁ is negative for one polarisation and positive for another, and that is the widest of several such stretches. But to count as hyperbolic it has to be larger in size than ε₂ in both, and no such range is 0.05 eV wide. Within that stretch it comes nearest at 1.07 eV, where ε is −12 + 31i along a, −10 + 32i along b and 12 + 29i along c."]}, "run_times": {"this_property": ["r²SCAN single point with independent-particle optics (22 atoms, 216 k-points, 108-point k-mesh for the optics, 277 bands, k·p interpolation between the k-points): 93 s on 16 vCPUs (Intel Xeon)."]}}